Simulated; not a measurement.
{"material": "Rh(111) on BaWO₄(001) (scheelite structure)", "family": "metal films on oxides and halides", "design": {"metal": "Rh(111)", "substrate": "BaWO4(001)"}, "interface": "Rh(111) on BaWO₄(001) (scheelite structure)", "metal_structure": "fcc", "model": "A clean film on a clean face, at 0 K. It is strained to a common cell with at least six of its atoms to a layer, and never to a smaller one or a multiple of that, even where the two lattices match, so it usually meets the face at many different sites. The work of adhesion is the work to part them, or twice the metal's surface energy if that is less. The contact angle follows from it by the Young–Dupré equation.", "method": "r²SCAN+rVV10 with PAW at 450 eV, in the DFT code. The learned potential PET-MAD searched for the face's reconstruction and the film's placing, and DFT relaxed the lowest that it found, with the ceramic's lower half held and the film's outer layers rigid. There is no dipole correction. Each material's crystal and surface energy, and an insulator's band edges, were calculated once beforehand, and aren't among this design's timed runs.", "check_against_measurements": {"summary": "The work of adhesion was compared with published wetting, mostly read at second hand (Harding 1970, Ogino 1973, Li 1992, Gladkikh 2015, and others). Nearly all is of liquid drops, whose works were divided by 0.78, the median ratio of the liquids' measured tensions to the calculated surface energies. On 46 pairs, changes were 0.73 J/m² off, against 0.84 for predicting none, but changes of substrate alone were no better than predicting none, and Fe, Co and Ni on silica came out about 1 J/m² too low. So the least change is supported only for a change of metal. A single contact angle, fitted to all pairs, does better, at 0.60. Pairs that reacted in the laboratory were left out, though some are allowed here, such as Ti on MgO. The angle was not scored, and the height and the barrier are unchecked. Three pairs that were found later, on Y₂O₃ and BaTiO₃, were missed by 0.4 to 0.6 J/m², and leave those figures nearly as they are. Only 16 of the listed crystals were compared, so the rest are unchecked, as are films of Sb, Bi and compounds.", "properties": {"work of adhesion": {"bar": "missed, with an error in a change of 0.73 J/m² where at most 0.45 was allowed, and 73% of signs right where 80% were needed", "least_change_taken_as_resolved": "0.8 J/m²"}}, "failed": {"a work of adhesion's change between two substrates": "an error in a change of 0.68 J/m², against a bar of 0.45 and 0.60 for predicting no change"}}, "warnings": ["There is no Hubbard U, and no spin unless the metal is a magnet, so electrons that pass to the oxide's cations are poorly described."], "work_of_adhesion_J_per_m2": 0.85, "work_to_part_J_per_m2": 0.85, "work_to_part_before_sides_relax_J_per_m2": 1.27, "work_to_part_by_PET_MAD_J_per_m2": 0.5, "given_back_as_sides_relax_J_per_m2": {"film": 0.06, "ceramic": 0.36}, "contact_angle_degrees": 133, "metal_surface_energy_J_per_m2": 2.67, "ceramic_surface_energy_mean_of_both_faces_J_per_m2": 0.58, "first_layer_above_highest_ceramic_atom_angstrom": 2.13, "first_layer_to_nearest_ceramic_atom": {"Rh–O": {"least_angstrom": 2.08, "mean_angstrom": 2.82, "film_atoms": 15, "film_atoms_near_the_least": 6, "near_means_within_angstrom": 0.35}, "Rh–Ba": {"least_angstrom": 3.08, "mean_angstrom": 3.75, "film_atoms": 15, "film_atoms_near_the_least": 4, "near_means_within_angstrom": 0.35}, "Rh–W": {"least_angstrom": 2.96, "mean_angstrom": 3.8, "film_atoms": 15, "film_atoms_near_the_least": 2, "near_means_within_angstrom": 0.35}}, "in_the_top_angstrom_of_a_cell_of_the_bare_face": "2 O and 1 Ba", "area_angstrom2": 94.6, "film_principal_strains": [0.0269, -0.0119], "angle_as_laid_between_film_shortest_in_plane_bond_and_face_shortest_repeat_degrees": 15.9, "k_mesh": [4, 2, 1], "electron_barrier_with_HSE06_edges_eV": 2.42, "ceramic_HSE06_gap_on_its_mesh_eV": 6.33, "barrier_range_over_the_middle_atoms_eV": 0.31, "barrier_definition": "The bulk's HSE06 conduction edge, lined up on the electrostatic potential at the slab's middle atoms, less the slab's r²SCAN+rVV10 Fermi level. The range is the span of those atoms' line-ups. That span is between single sites of a thin, relaxed slab, and isn't the mean's error. In 173 test designs the innermost atoms alone moved the mean by at most about 0.25 eV.", "bulk_HSE06_and_r2SCAN_edges_seconds_on_16_CPUs": 168, "crystals": ["BaWO₄ is indexed in I41/a, with a = 5.615 Å, c = 12.570 Å, as DFT relaxed it. It started from the Materials Project's entry mp-19048, which PET-MAD relaxed first."], "structure_relaxed_by_PET_MAD": {"cell_angstrom": [[5.615, 5.615, 0.0], [-11.23, 5.615, 0.0], [0.0, 0.0, 30.971]], "elements": ["O", "O", "O", "O", "O", "O", "Ba", "Ba", "Ba", "W", "W", "W", "O", "O", "O", "O", "O", "O", "O", "O", "O", "O", "O", "O", "Ba", "Ba", "Ba", "W", "W", "W", "O", "O", "O", "O", "O", "O", "O", "O", "O", "O", "O", "O", "Ba", "Ba", "Ba", "W", "W", "W", "O", "O", "O", "O", "O", "O", "O", "O", "O", "O", "O", "O", "Ba", "Ba", "Ba", "W", "W", "W", "O", "O", "O", "O", "O", "O", "Rh", "Rh", "Rh", "Rh", "Rh", "Rh", "Rh", "Rh", "Rh", "Rh", "Rh", "Rh", "Rh", "Rh", "Rh", "Rh", "Rh", "Rh", "Rh", "Rh", "Rh", "Rh", "Rh", "Rh", "Rh", "Rh", "Rh", "Rh", "Rh", "Rh", "Rh", "Rh", "Rh", "Rh", "Rh", "Rh", "Rh", "Rh", "Rh", "Rh", "Rh", "Rh", "Rh", "Rh", "Rh", "Rh", "Rh", "Rh", "Rh", "Rh", "Rh", "Rh", "Rh", "Rh", "Rh", "Rh", "Rh", "Rh", "Rh", "Rh"], "positions_angstrom": [[-0.798, 7.224, 5.5], [-6.413, 7.224, 5.5], [-0.798, 1.609, 5.5], [-4.819, 9.631, 5.501], [0.796, 4.017, 5.501], [-4.819, 4.017, 5.501], [-2.804, 5.615, 6.404], [-8.418, 5.615, 6.404], [2.811, 5.615, 6.404], [-5.612, 8.425, 6.517], [0.002, 2.81, 6.517], [-5.612, 2.81, 6.517], [-6.909, 3.636, 7.463], [-6.909, 9.251, 7.463], [-1.294, 3.636, 7.463], [-4.311, 7.596, 7.453], [1.304, 1.982, 7.453], [1.304, 7.596, 7.453], [-1.289, 6.356, 8.534], [-6.904, 6.356, 8.534], [-1.289, 0.741, 8.534], [-4.32, 10.49, 8.536], [1.295, 4.875, 8.536], [-4.32, 4.875, 8.536], [-2.807, 8.421, 9.549], [-8.422, 8.421, 9.549], [-2.807, 2.806, 9.549], [-5.613, 5.614, 9.524], [-11.228, 5.614, 9.524], [0.001, 5.614, 9.524], [-4.896, 6.906, 10.527], [0.719, 1.291, 10.527], [0.719, 6.906, 10.527], [-6.333, 4.324, 10.527], [-6.333, 9.938, 10.527], [-0.719, 4.324, 10.527], [-3.471, 9.975, 11.706], [2.048, 4.433, 11.991], [-3.559, 4.25, 11.703], [-2.156, 6.884, 11.729], [-7.665, 6.987, 11.703], [-2.041, 1.188, 11.997], [-5.527, 8.46, 12.684], [0.003, 2.814, 12.722], [-0.083, 8.384, 12.683], [-2.867, 5.564, 12.685], [-8.366, 5.67, 12.672], [2.81, 5.616, 13.061], [-4.153, 6.304, 13.659], [-9.69, 6.326, 13.684], [1.565, 6.519, 14.022], [-7.09, 4.918, 13.651], [4.06, 4.719, 14.025], [-1.537, 4.915, 13.697], [-4.22, 8.833, 15.274], [1.599, 3.795, 14.868], [-4.104, 3.582, 14.695], [-1.402, 8.04, 15.301], [-7.106, 7.66, 14.706], [-1.576, 1.842, 14.876], [-5.631, 5.59, 15.835], [-10.795, 5.722, 16.001], [-0.41, 5.54, 15.998], [-2.824, 8.432, 16.305], [3.074, 3.128, 15.666], [-3.047, 2.52, 15.669], [-8.023, 4.56, 16.845], [4.017, 4.193, 16.776], [-2.342, 3.687, 16.824], [-3.238, 6.689, 16.839], [-8.868, 7.585, 16.826], [1.625, 7.07, 16.777], [-6.734, 9.58, 18.91], [-4.863, 11.431, 19.074], [-7.443, 12.193, 19.024], [-10.064, 12.93, 18.91], [-12.699, 13.717, 18.949], [-4.092, 8.826, 18.954], [-3.009, 13.285, 18.939], [-5.596, 14.061, 19.003], [-8.185, 14.847, 18.943], [-10.833, 15.558, 19.008], [-2.217, 10.673, 18.88], [-9.359, 10.319, 19.02], [-11.933, 11.079, 19.071], [-8.967, 17.475, 18.884], [-0.348, 12.581, 18.997], [-5.65, 8.493, 21.117], [-3.728, 10.327, 21.15], [-6.377, 11.077, 21.147], [-8.986, 11.843, 21.146], [-11.57, 12.605, 21.132], [-14.218, 13.341, 21.132], [-1.882, 12.188, 21.076], [-4.493, 12.966, 21.152], [-7.118, 13.726, 21.132], [-9.71, 14.455, 21.104], [-12.35, 15.222, 21.135], [-8.231, 9.189, 21.12], [-5.231, 15.578, 21.161], [-7.891, 16.359, 21.119], [-10.463, 17.094, 21.112], [-4.506, 7.366, 23.284], [-2.634, 9.237, 23.284], [-5.254, 9.986, 23.284], [-7.875, 10.734, 23.284], [-10.495, 11.483, 23.284], [-13.115, 12.232, 23.284], [-0.763, 11.109, 23.284], [-3.383, 11.857, 23.284], [-6.003, 12.606, 23.284], [-8.623, 13.355, 23.284], [-11.244, 14.103, 23.284], [-1.511, 13.729, 23.284], [-4.131, 14.478, 23.284], [-6.752, 15.226, 23.284], [-9.372, 15.975, 23.284], [-6.752, 9.612, 25.472], [-4.88, 11.483, 25.472], [-7.5, 12.232, 25.472], [-10.12, 12.98, 25.472], [-12.741, 13.729, 25.472], [-4.131, 8.863, 25.472], [-3.008, 13.355, 25.472], [-5.629, 14.103, 25.472], [-8.249, 14.852, 25.472], [-10.869, 15.601, 25.472], [-2.26, 10.734, 25.472], [-9.372, 10.36, 25.472], [-11.992, 11.109, 25.472], [-8.998, 17.472, 25.472], [-0.388, 12.606, 25.472]]}, "structure_relaxed_by_DFT": {"cell_angstrom": [[5.615, 5.615, 0.0], [-11.23, 5.615, 0.0], [0.0, 0.0, 30.971]], "elements": ["O", "O", "O", "O", "O", "O", "Ba", "Ba", "Ba", "W", "W", "W", "O", "O", "O", "O", "O", "O", "O", "O", "O", "O", "O", "O", "Ba", "Ba", "Ba", "W", "W", "W", "O", "O", "O", "O", "O", "O", "O", "O", "O", "O", "O", "O", "Ba", "Ba", "Ba", "W", "W", "W", "O", "O", "O", "O", "O", "O", "O", "O", "O", "O", "O", "O", "Ba", "Ba", "Ba", "W", "W", "W", "O", "O", "O", "O", "O", "O", "Rh", "Rh", "Rh", "Rh", "Rh", "Rh", "Rh", "Rh", "Rh", "Rh", "Rh", "Rh", "Rh", "Rh", "Rh", "Rh", "Rh", "Rh", "Rh", "Rh", "Rh", "Rh", "Rh", "Rh", "Rh", "Rh", "Rh", "Rh", "Rh", "Rh", "Rh", "Rh", "Rh", "Rh", "Rh", "Rh", "Rh", "Rh", "Rh", "Rh", "Rh", "Rh", "Rh", "Rh", "Rh", "Rh", "Rh", "Rh", "Rh", "Rh", "Rh", "Rh", "Rh", "Rh", "Rh", "Rh", "Rh", "Rh", "Rh", "Rh"], "positions_angstrom": [[-0.798, 7.224, 5.5], [-6.413, 7.224, 5.5], [-0.798, 1.609, 5.5], [-4.819, 9.631, 5.501], [0.796, 4.017, 5.501], [-4.819, 4.017, 5.501], [-2.804, 5.615, 6.404], [-8.418, 5.615, 6.404], [2.811, 5.615, 6.404], [-5.612, 8.425, 6.517], [0.002, 2.81, 6.517], [-5.612, 2.81, 6.517], [-6.909, 3.636, 7.463], [-6.909, 9.251, 7.463], [-1.294, 3.636, 7.463], [-4.311, 7.596, 7.453], [1.304, 1.982, 7.453], [1.304, 7.596, 7.453], [-1.289, 6.356, 8.534], [-6.904, 6.356, 8.534], [-1.289, 0.741, 8.534], [-4.32, 10.49, 8.536], [1.295, 4.875, 8.536], [-4.32, 4.875, 8.536], [-2.807, 8.421, 9.549], [-8.422, 8.421, 9.549], [-2.807, 2.806, 9.549], [-5.613, 5.614, 9.524], [-11.228, 5.614, 9.524], [0.001, 5.614, 9.524], [-4.896, 6.906, 10.527], [0.719, 1.291, 10.527], [0.719, 6.906, 10.527], [-6.333, 4.324, 10.527], [-6.333, 9.938, 10.527], [-0.719, 4.324, 10.527], [-3.452, 9.981, 11.667], [2.05, 4.414, 11.886], [-3.582, 4.253, 11.654], [-2.153, 6.864, 11.664], [-7.641, 6.979, 11.652], [-2.045, 1.202, 11.886], [-5.507, 8.476, 12.712], [0.003, 2.809, 12.729], [-0.1, 8.375, 12.714], [-2.873, 5.558, 12.641], [-8.346, 5.675, 12.641], [2.81, 5.615, 12.95], [-4.136, 6.313, 13.628], [-9.679, 6.324, 13.643], [1.553, 6.488, 13.913], [-7.077, 4.927, 13.627], [4.072, 4.749, 13.913], [-1.536, 4.914, 13.642], [-4.215, 8.831, 15.246], [1.597, 3.765, 14.808], [-4.087, 3.591, 14.627], [-1.365, 8.038, 15.263], [-7.12, 7.651, 14.634], [-1.579, 1.862, 14.816], [-5.602, 5.619, 15.82], [-10.816, 5.689, 15.932], [-0.4, 5.562, 15.93], [-2.796, 8.438, 16.267], [3.054, 3.084, 15.626], [-3.035, 2.549, 15.628], [-8.004, 4.575, 16.781], [3.995, 4.192, 16.688], [-2.333, 3.729, 16.759], [-3.209, 6.68, 16.775], [-8.879, 7.521, 16.757], [1.632, 7.061, 16.69], [-6.761, 9.575, 18.839], [-4.877, 11.432, 18.996], [-7.457, 12.19, 18.964], [-10.061, 12.94, 18.839], [-12.694, 13.706, 18.896], [-4.119, 8.807, 18.893], [-3.022, 13.29, 18.884], [-5.602, 14.065, 18.956], [-8.192, 14.84, 18.884], [-10.838, 15.551, 18.946], [-2.232, 10.668, 18.81], [-9.364, 10.321, 18.962], [-11.939, 11.071, 19.0], [-8.972, 17.471, 18.802], [-0.356, 12.569, 18.945], [-5.636, 8.478, 21.061], [-3.732, 10.32, 21.081], [-6.371, 11.073, 21.094], [-8.993, 11.84, 21.09], [-11.593, 12.598, 21.076], [-14.223, 13.346, 21.063], [-1.879, 12.185, 21.03], [-4.494, 12.952, 21.097], [-7.122, 13.716, 21.085], [-9.714, 14.45, 21.047], [-12.354, 15.217, 21.079], [-8.233, 9.19, 21.063], [-5.236, 15.578, 21.11], [-7.884, 16.359, 21.069], [-10.466, 17.083, 21.053], [-4.507, 7.364, 23.215], [-2.636, 9.235, 23.215], [-5.256, 9.984, 23.215], [-7.876, 10.732, 23.215], [-10.496, 11.481, 23.215], [-13.116, 12.23, 23.215], [-0.764, 11.107, 23.215], [-3.384, 11.855, 23.215], [-6.004, 12.604, 23.215], [-8.625, 13.353, 23.215], [-11.245, 14.101, 23.215], [-1.513, 13.727, 23.215], [-4.133, 14.476, 23.215], [-6.753, 15.224, 23.215], [-9.373, 15.973, 23.215], [-6.753, 9.61, 25.402], [-4.882, 11.481, 25.402], [-7.502, 12.23, 25.402], [-10.122, 12.978, 25.402], [-12.742, 13.727, 25.402], [-4.133, 8.861, 25.402], [-3.01, 13.353, 25.402], [-5.63, 14.101, 25.402], [-8.25, 14.85, 25.402], [-10.87, 15.599, 25.402], [-2.261, 10.732, 25.402], [-9.373, 10.358, 25.402], [-11.994, 11.107, 25.402], [-8.999, 17.47, 25.402], [-0.39, 12.604, 25.402]]}, "run_times": ["search of a film's placings with PET-MAD (132 atoms): 207 s on 16 vCPUs (AMD EPYC).", "r²SCAN+rVV10 relaxation of a slab, 5 runs (60 to 132 atoms): 68 to 508 s each on 16 vCPUs (AMD EPYC, Intel Xeon).", "r²SCAN+rVV10 levels of a slab (132 atoms): 99 s on 16 vCPUs (AMD EPYC)."]}